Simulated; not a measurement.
{"formula": "Li6FeCl8", "space_group": "I4/mmm", "property": "quasiparticle band gap", "method": {"name": "G₀W₀ from HSE06, without phonons or spin–orbit coupling, but for the values that name the coupling", "program": "VASP 6.6.1", "known_error": "In our tests on 15 magnetic insulators of 3d metals, G₀W₀ from HSE06 was within 0.45 eV of the measured gap, mostly an optical one, in five of divalent manganese, and 0.8 to 1.8 eV too wide in the others, but in one more, which r²SCAN leaves nearly without a gap, it was 1.1 eV too narrow."}, "notes": ["The d orbitals of Fe are filled as in the ground state, but neither HSE06 nor G₀W₀ has a U.", "Whether the gap is direct is judged in the zone of the magnetic cell, which is twice as large as the crystal's primitive cell and folds its bands.", "Excitations within a partly filled d shell can absorb light far below this gap.", "VASP gives the quasiparticle levels, in the ground state's magnetic order, and our own scripts extrapolate them in k-points and basis and interpolate them between k-points.", "The remaining notes are on the crystal's structure and ground state.", "r²SCAN+U can choose the wrong magnetic order, or give one to a crystal that really has none.", "With a U, an order of the d orbitals can distort a crystal far more than it really does."], "caution": "Some of these results are doubtful; see the notes after them.", "values": {"band_gap_eV": 5.36, "gap_type": "indirect, but nearly direct", "least_direct_gap_eV": 5.38, "numerical_error_eV": 0.17, "band_gap_with_spin_orbit_eV": 5.35, "band_gap_in_HSE06_eV": 3.96, "quasiparticle_weight_at_valence_top": 0.76, "quasiparticle_weight_at_conduction_bottom": 0.77}, "structure": {"cell": {"a": 7.243, "c": 10.289}, "sites": [["Li", "4c", 0, 0.5, 0], ["Li", "8f", 0.25, 0.25, 0.25], ["Fe", "2a", 0, 0, 0], ["Cl", "4d", 0, 0.5, 0.25], ["Cl", "4e", 0, 0, 0.2433], ["Cl", "8h", 0.242, 0.242, 0]], "relaxed_in": "r²SCAN+U (U = 2.5 eV on Fe)", "starting_structure": "a calculated one from the Materials Project"}, "ground_state": {"method": "r²SCAN+U", "program": "our DFT code", "energy_above_hull_meV_per_atom": 2, "band_gap_eV": 3.27, "magnetic_order": "antiferromagnetic"}, "notes_on_the_results": {"notes": ["Other k-points, in another valley or along a flat band, lie so near an edge in energy that whether the gap is direct is too close to tell.", "By their charge within the atoms' spheres, the states at the top are 81% Fe d, and those at the bottom 76% Fe d. In these runs HSE06's own gap is 3.96 eV, and these two states lie 4.06 eV apart in it. The electrons' permittivity ε∞, in the RPA on HSE06's orbitals, is 2.6 on the finest mesh. The quasiparticles' weights Z are 0.76 at the top and 0.77 at the bottom.", "Convergence: meshes of 2 and 8 k-points, with the screening and the empty bands cut off at 100 eV, put the two edge states 5.58 eV apart. Extrapolating the mesh changes that by +0.01 eV, and extrapolating the basis by −0.22 eV. These steps are numerical, and only their sum is G₀W₀'s gap. The basis's effect was found by G₀W₀ from r²SCAN+U on a coarse mesh, in the chemical cell with parallel spins, with cutoffs of up to 320 eV, and carried to these states by a fit on their orbitals. The gap's numerical error is about ±0.17 eV, mostly from the basis.", "With spin–orbit coupling and the spins along c, the gap is 5.35 eV. The shifts are those of like states in self-consistent r²SCAN+U, at the edges' k-points and others near them in energy. That run has a U of 4 eV, starts from the collinear filling of the d orbitals, and tries no other.", "The remaining notes are on the crystal's structure and ground state.", "The crystal's structure is within 0.1 Å of space group Fm-3m.", "The crystal's relaxation began in space group Fm-3m with 15 atoms in the primitive cell, and didn't keep that symmetry.", "The spins lie 7.2 Å or more apart and hardly couple, so they would be paramagnetic at all but the lowest temperatures."]}, "run_times": {"this_property": ["VASP, G₀W₀@HSE06 quasiparticle energies with ground states in r²SCAN+U and HSE06 (30 atoms, 2 k-points, 1,312 bands, 100 eV screening cutoff, spin-polarised): 58 min on 16 vCPUs (AMD EPYC).", "VASP, G₀W₀@HSE06 quasiparticle energies with ground states in r²SCAN+U and HSE06 (30 atoms, 2×2×2 k-mesh, 1,312 bands, 100 eV screening cutoff, spin-polarised): 2.4 h on 32 vCPUs (Intel Xeon).", "VASP, G₀W₀@r²SCAN+U quasiparticle energies with their ground state (15 atoms, 1 k-point, 656 bands, 100 eV screening cutoff, spin-polarised): 3.2 min on 16 vCPUs (AMD EPYC).", "VASP, G₀W₀@r²SCAN+U quasiparticle energies with their ground state, 2 runs (15 atoms, 1 k-point, spin-polarised): 12 min (2,624 bands, 260 eV screening cutoff) and 23 min (3,552 bands, 320 eV screening cutoff) on 32 vCPUs (Intel Xeon).", "VASP, r²SCAN+U band energies with and without spin–orbit coupling, including their ground state (30 atoms, 1 k-point, spin-polarised): 39 min on 16 vCPUs (AMD EPYC).", "Together these used 123 vCPU-hours."]}}